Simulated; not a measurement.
{"formula": "HfZr3O8", "space_group": "P1", "property": "doping limits", "method": {"name": "r²SCAN supercells of the charged native defects, at one k-point, corrected for their size, and set against HSE06's band edges, with the energies of some that come near setting a limit from a larger supercell of 192 atoms", "program": "VASP 6.6.1, with our DFT code for the band edges and the permittivity, and pydefect 0.10.1 for the correction", "known_error": "Where two crystals' limits differed by 0.75 eV or more, the one with the lower value had reached the higher measured carrier density in 26 of 26 p-type pairs, mostly against three oxides, and 36 of 47 n-type ones, and in wide gaps the limits can be too hopeful by 0.7 eV or more."}, "notes": ["The limits are from vacancies of Hf, Zr and O; interstitial Hf, Zr and O; the antisites O on Hf, O on Zr, Hf on O and Zr on O. Of the sites of O, only three were calculated. Net charges are in brackets, with any spin. With its electrons paired, each is taken at its usual charges, or, if it has none, at growing charges of both signs, up to one that is too great for it, and beyond 4 only as far as its ions' full charges lead. Unpaired electrons are tried where one of those states has a level for them. A listed state needn't be the defect's stable one anywhere in the gap, and at a high charge may include carriers that the host traps beside it. The supercell has 96 atoms, and its images lie 10.6 Å apart. There, at one mean-value k-point, away from Γ, VASP relaxed 198 defect structures with PBEsol, and then, with r²SCAN, each defect's best at each charge that it held. A relaxation stops, often at its first step in the second functional, once it is predicted to gain under 4 meV more in the first or 8 meV in the second, and that gain is counted. One that runs out of steps may have up to 50 meV left. The size correction (after Kumagai and Oba) uses a static permittivity of 21 to 27 by axis.", "A limit is the Fermi level at which the first of these native defects costs nothing, and says nothing of whether a dopant dissolves or is shallow.", "The remaining notes are on the crystal's structure and ground state.", "The gap in r²SCAN is typically 20 to 30% too narrow, by our tests."], "caution": "Some of these results are doubtful; see the notes after them.", "values": {"host_band_gap_eV": 5.54, "p_type_limit_above_valence_band_eV": 1.03, "n_type_limit_below_conduction_band_eV": 0.03, "growth_for_these_limits": "the best for each doping", "are_only_lower_bounds": true}, "structure": {"cell": {"a": 5.062, "b": 5.088, "c": 5.276, "alpha": 89.92, "beta": 89.98, "gamma": 89.85}, "sites": [["Hf", "1a", 0, 0, 0], ["Zr", "1a", 0.0015, 0.4996, 0.5627], ["Zr", "1a", 0.534, 0.9992, 0.501], ["Zr", "1a", 0.5339, 0.4999, 0.0624], ["O", "1a", 0.1996, 0.8585, 0.6688], ["O", "1a", 0.2, 0.3551, 0.8999], ["O", "1a", 0.3337, 0.8597, 0.1672], ["O", "1a", 0.3392, 0.361, 0.4006], ["O", "1a", 0.732, 0.7508, 0.8025], ["O", "1a", 0.7329, 0.2495, 0.7626], ["O", "1a", 0.8059, 0.7519, 0.3005], ["O", "1a", 0.807, 0.2502, 0.261]], "relaxed_in": "r²SCAN", "starting_structure": "an ordered model of a disordered alloy, made by putting other elements into a structure from the Materials Project or the Crystallography Open Database and relaxing it with the learned potential PET-OMat"}, "ground_state": {"method": "r²SCAN", "program": "our DFT code", "energy_above_hull_meV_per_atom": 18, "magnetic_order": "none"}, "notes_on_the_results": {"notes": ["Aligned by the mean electrostatic potential, HSE06's valence-band top lies 0.73 eV below r²SCAN's, and its conduction-band bottom 0.39 eV above r²SCAN's, whose gap is 4.42 eV with the supercell's settings. These values leave out spin–orbit coupling, which hardly changes the ground state's gap. HSE06 can make a gap this wide too narrow, and both limits too hopeful. In our tests the limits were up to 0.7 eV too hopeful in main-group oxides and nitrides, and the gaps fell shortest in salts, while those of titanates and a tantalate were about right. The chemical potentials are bounded by the crystal's competing phases, calculated in our DFT code with r²SCAN at 0 K, and by O₂ at 1000 K and 1 bar, with free energies from CODATA and the NIST-JANAF tables. Any lower form of its own formula is ignored. These energies put the crystal 18 meV per atom above its competing phases of other formulas, which is within the functional's error, so it is taken as level with them, which narrows the chemical potentials' range or fixes them.", "With r²SCAN, VASP also relaxed the defects that come within 0.2 eV of setting a limit in a larger supercell, of 192 atoms whose images lie 14.3 Å apart, and corrected them likewise. That changed their energies by −0.02 eV for the O vacancy (2+), +0.08 eV for the Zr vacancy (4−), +0.03 eV for interstitial O (3−, spin 1/2), +0.08 eV for the Hf vacancy (4−), +0.30 eV for O on Zr (6−) and +0.01 eV for interstitial O (2−). The results include those changes, while the structures and the other defects' energies are the first cell's. The first cell alone gave a p-type limit of 1.02 eV and an n-type limit of 0.05 eV. In our tests, doubling the cell once more moved such defects' pinning levels by 0.03 eV on average, either way, and by 0.16 at most.", "p-type limit: 1.03 eV, counted from the valence-band top into the gap. With the Fermi level there, the O vacancy (2+) costs nothing. This is with chemical potentials, counted from the elements at 0 K, of −9.21 eV for Hf, −9.03 eV for Zr and −1.10 eV for O, in equilibrium with O₂ gas at 1000 K and 1 bar, solid HfO₂ from the Materials Project and solid ZrO₂ from the Materials Project.", "In that growth, with the Fermi level at the valence-band top, the formation energies, in the order in which the donors would pin it, are −2.06 eV for the O vacancy (2+), −4.04 eV for Hf on O (6+), −3.48 eV for Zr on O (6+), −1.78 eV for interstitial Hf (4+), −1.20 eV for interstitial Zr (4+), −0.58 eV for Hf on O (5+, spin 1/2), −0.40 eV for Zr on O (5+, spin 1/2), 3.15 eV for Hf on O (4+), 2.47 eV for interstitial Hf (3+, spin 1/2), 3.50 eV for Zr on O (4+, spin 1), 2.74 eV for interstitial Zr (3+, spin 1/2), 1.43 eV for the O vacancy (+, spin 1/2), 6.69 eV for Zr on O (3+, spin 1/2), 7.08 eV for Hf on O (3+, spin 1/2), 10.09 eV for Zr on O (2+), 10.65 eV for Hf on O (2+), 7.22 eV for O on Hf (+, spin 1/2), 7.47 eV for O on Zr (+, spin 1/2), 13.80 eV for Zr on O (+, spin 1/2) and 14.43 eV for Hf on O (+, spin 1/2). Around the O vacancy (2+), its 3 nearest Zr (at first 2.04 to 2.16 Å away) move about 0.2 Å outwards.", "n-type limit: 0.03 eV, counted from the conduction-band bottom into the gap. With the Fermi level there, the Zr vacancy (4−) and interstitial O (3−, spin 1/2) cost nothing. By HSE06's edges that is too near the edge to tell whether n-type doping is hindered. This is with chemical potentials, counted from the elements at 0 K, of −0.57 eV for Hf, −0.39 eV for Zr and −5.42 eV for O, in equilibrium with solid HfO₂ from the Materials Project, solid ZrO₂ from the Materials Project and solid ZrO (structure by analogy). The limit depends on how stable solid ZrO really is, for which only a predicted structure was used.", "In that growth, with the Fermi level at the conduction-band bottom, the formation energies, in the order in which the acceptors would pin it, are −0.10 eV for the Zr vacancy (4−), −0.07 eV for interstitial O (3−, spin 1/2), 0.06 eV for the Hf vacancy (4−), 0.25 eV for interstitial O (2−), 0.86 eV for O on Zr (6−), 1.38 eV for O on Hf (7−, spin 1/2), 1.41 eV for O on Hf (6−), 3.88 eV for O on Zr (5−, spin 1/2), 4.06 eV for O on Hf (5−, spin 1/2), 4.20 eV for Hf on O (5−, spin 1/2), 4.25 eV for Hf on O (4−), 3.73 eV for the Zr vacancy (3−, spin 1/2), 4.04 eV for the Hf vacancy (3−, spin 1/2), 6.15 eV for Zr on O (4−), 4.82 eV for Hf on O (3−, spin 1/2), 6.53 eV for O on Zr (4−), 6.69 eV for O on Hf (4−), 6.50 eV for Zr on O (3−, spin 1/2), 4.67 eV for Zr on O (2−), 5.09 eV for Hf on O (2−), 9.62 eV for O on Zr (3−, spin 1/2), 9.79 eV for O on Hf (3−, spin 1/2), 4.11 eV for interstitial O (−, spin 1/2), 6.05 eV for Hf on O (−, spin 1/2), 12.64 eV for O on Zr (2−), 12.85 eV for O on Hf (2−), 16.53 eV for O on Zr (−, spin 1/2) and 16.73 eV for O on Hf (−, spin 1/2). Where a defect costs more at a greater charge, by these energies it never takes that charge with the Fermi level in the gap. Around the Zr vacancy (4−), its 7 nearest O (at first 2.04 to 2.26 Å away) move by 0.1 to 0.4 Å outwards.", "O on Hf (2+) and O on Zr (2+) are left out, since each doesn't hold that charge here, and takes electrons from the valence band or from distant atoms. Zr on O (−) is left out, since it doesn't hold that charge here, and gives electrons to the conduction band or to distant atoms. Whether a defect holds a charge was tested only in PBEsol or r²SCAN, so a state that is left out might be held with the Fermi level between r²SCAN's band edge and HSE06's. The n-type limit lies beyond r²SCAN's own band edge, so such a state could pin the Fermi level sooner. A hole or an electron in a wide orbital that is made of a band's own states is taken to move with that band's edge from r²SCAN to HSE06. The formation energies above include that change, which is 0.39 eV for Hf on O (−, spin 1/2).", "A self-trapped electron in the perfect crystal, which isn't counted here, costs nothing with the Fermi level 0.32 eV below the conduction-band bottom, so by this method it pins the Fermi level there first."]}, "run_times": {"this_property": ["Our DFT code, r²SCAN single point (12 atoms, 72 k-points): 7 s on 4 vCPUs (AMD EPYC 9R45).", "Our DFT code, HSE06 single point with band energies (12 atoms, 36 k-points, bands at 8 k-points): 76 s on 16 vCPUs (AMD EPYC).", "Our DFT code, r²SCAN single point with band energies (12 atoms, 128 k-points, bands at 4 k-points): 14 s on 4 vCPUs (Intel Xeon 6975P-C).", "Our DFT code, r²SCAN DFPT Γ-point phonons, permittivity and Born charges with their ground state (12 atoms, 72 k-points, further k-points of its own for the field's response): 3.4 min on 4 vCPUs (Intel Xeon Platinum 8259CL).", "pydefect, finite-size charge corrections, 254 runs: 1 to 5 s each on 4 vCPUs (AMD EPYC), summing to 9.8 min.", "Its runs, timed or not, include those on the perfect crystal, and any on an element, but not those behind its hull of competing phases."]}}